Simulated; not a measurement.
{"formula": "MoNi3Pd3", "space_group": "P6_3/m", "property": "Bader charges", "method": {"name": "r²SCAN, with Bader's analysis of the density", "program": "our DFT code", "known_error": "In our tests on over 100 crystals, our DFT code's and VASP's mean charges of an element differed by 0.01 e in the median, and by about 0.3 e at most, in perchlorates, where our DFT code's match a calculation with all the electrons."}, "notes": ["A Bader charge is not an oxidation state: in a salt it's usually smaller, and in an alloy it also counts how the atoms share the space.", "Our own script averages the atoms' charges, and gives any maximum of the density on a bond between two like atoms of a non-metal or metalloid to those atoms.", "Electrons between the atoms, as in an electride, count as an atom's unless the density has a maximum there."], "values": {"mean_charges_e": {"Mo": 0.9, "Ni": -0.06, "Pd": -0.24}, "mean_basin_volumes_Å3": {"Mo": 13.3, "Ni": 11.2, "Pd": 14.8}}, "structure": {"cell": {"a": 7.033, "c": 4.261}, "sites": [["Mo", "2c", "1/3", "2/3", 0.25], ["Ni", "6h", 0.4887, 0.104, 0.25], ["Pd", "6h", 0.0534, 0.7997, 0.25]], "relaxed_in": "r²SCAN", "starting_structure": "a calculated one from the Alexandria database"}, "ground_state": {"method": "r²SCAN", "program": "our DFT code", "energy_above_hull_meV_per_atom": 66, "magnetic_order": "none"}, "run_times": {"this_property": ["Our DFT code, r²SCAN single point with Bader charges (14 atoms, 588 k-points): 11 s on 16 vCPUs (AMD EPYC)."]}}